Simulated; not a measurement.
{"formula": "K3TlTh2S6", "space_group": "C2/m", "property": "electric field gradients and quadrupole couplings", "method": {"name": "r²SCAN+rVV10", "program": "dft", "known_error": "In our tests on 74 crystals, 83 quadrupole couplings of various elements lay typically 10% from the measured ones, and within 25% four times in five, though small ones can be far off."}, "notes": ["The gradients are for atoms at rest. Vzz is the tensor's principal value of largest size. A coupling is the size of eQVzz/h, for the isotope's tabulated quadrupole moment Q (Stone, IAEA, INDC(NDS)-0833, 2021). A site's number counts its element's sites in the structure's order.", "Spin–orbit coupling is left out, which can move the gradients at and beside Tl and Th. In our tests it moved some heavy elements' by next to nothing, and Bi's in Bi₂Se₃ by over half.", "We haven't compared a gradient at Tl and Th with measurement, so the known error doesn't cover it.", "The remaining notes are on the crystal's structure and ground state.", "The gap in r²SCAN+rVV10 is typically 20 to 30% too narrow, by our tests."], "caution": "Some of these results are doubtful; see the notes after them.", "values": {"sites": {"K1": {"Vzz_1e21_V_per_m2": 2.83, "asymmetry": 0.35, "Vzz_axis": "at 82° to its shortest bond (to S)", "isotope": "39K", "quadrupole_coupling_size_MHz": 4.12, "highest_NQR_line_MHz": 2.1}, "K2": {"Vzz_1e21_V_per_m2": -1.58, "asymmetry": 0.91, "Vzz_axis": "towards a neighbouring S", "isotope": "39K", "quadrupole_coupling_size_MHz": 2.31, "highest_NQR_line_MHz": 1.3}, "Tl": {"Vzz_1e21_V_per_m2": 11.1, "asymmetry": 0.46}, "Th": {"Vzz_1e21_V_per_m2": 17.4, "asymmetry": 0.31, "isotope": "229Th", "quadrupole_coupling_size_MHz": 1310, "highest_NQR_line_MHz": 386}, "S1": {"Vzz_1e21_V_per_m2": 1.13, "asymmetry": 0.39, "isotope": "33S", "quadrupole_coupling_size_MHz": 1.9, "highest_NQR_line_MHz": 0.975}, "S2": {"Vzz_1e21_V_per_m2": -1.11, "asymmetry": 0.16, "isotope": "33S", "quadrupole_coupling_size_MHz": 1.87, "highest_NQR_line_MHz": 0.936}, "S3": {"Vzz_1e21_V_per_m2": -2.92, "asymmetry": 0.57, "isotope": "33S", "quadrupole_coupling_size_MHz": 4.9, "highest_NQR_line_MHz": 2.58}}}, "structure": {"cell": {"a": 18.837, "b": 4.23, "c": 8.894, "beta": 103.03}, "sites": [["K", "2a", 0, 0, 0], ["K", "4i", 0.3482, 0, 0.6636], ["Tl", "2c", 0, 0, 0.5], ["Th", "4i", 0.3344, 0, 0.1702], ["S", "4i", 0.1761, 0, 0.63], ["S", "4i", 0.1769, 0, 0.0549], ["S", "4i", 0.4772, 0, 0.234]], "relaxed_in": "r²SCAN+rVV10", "starting_structure": "a calculated one from the Alexandria database"}, "ground_state": {"method": "r²SCAN+rVV10", "program": "dft", "energy_above_hull_meV_per_atom": 45, "magnetic_order": "none"}, "notes_on_the_results": {"notes": ["Where the asymmetry is near 1, Vzz's sign and axis say little."]}, "run_times": {"this_property": ["r²SCAN+rVV10 single point with electric field gradients (12 atoms, 135 k-points): 13 s on 16 vCPUs (Intel Xeon)."]}}